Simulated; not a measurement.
{"formula": "Ba2Cu2Ga", "space_group": "R-3m", "property": "relaxed structure and formation energy", "method": {"name": "r²SCAN+rVV10", "program": "dft", "known_error": "On layered crystals in our tests, it missed measured formation enthalpies by 0.08 eV per atom and volumes by 1.9% on average. Its competing phases and elements may have used any of our builds. Put on one zero, their energies agreed within 0.13 meV per atom in nine of ten, but about one magnetic run in fifty ended in another state."}, "notes": ["A learned potential took the relaxation's first steps, and DFT finished it. No distortion of lower symmetry was looked for, except any that an order of spins or orbitals brings, so the crystal may be unstable against one.", "The hull is built from a list of measured and predicted phases of these elements, in the same method. Most of those were relaxed by a learned potential and then loosely by DFT, which in a few left the potential's cell as it was.", "In our tests the cohesive energies of 22 transition metals missed by 0.4 eV per atom on average, and a compound carries its elements' errors in proportion.", "The states at the Fermi level are averaged over about 0.1 eV.", "The formation energy is relative to bcc Ba, fcc Cu and α-Ga."], "caution": "Some of these results are doubtful; see the notes after them.", "structure": {"cell": {"a": 4.278, "c": 28.274}, "sites": [["Ba", "6c", 0, 0, 0.4285], ["Cu", "6c", 0, 0, 0.3199], ["Ga", "3a", 0, 0, 0]], "relaxed_in": "r²SCAN+rVV10", "before_relaxation": {"source": "a calculated one from the Alexandria database", "space_group": "R-3m", "cell": {"a": 4.345, "c": 29.159}, "sites": [["Ba", "6c", 0, 0, 0.427], ["Cu", "6c", 0, 0, 0.3193], ["Ga", "3a", 0, 0, 0]]}}, "values": {"formation_energy_eV_per_atom": -0.183, "energy_above_hull_meV_per_atom": 29, "cohesive_energy_eV_per_atom": 3.33, "band_gap_eV": 0.0, "states_at_fermi_level_per_eV_per_atom": 0.57, "unenhanced_sommerfeld_coefficient_mJ_per_K2_per_mol_of_atoms": 1.35, "density_g_per_cm3": 5.24, "volume_Å3_per_atom": 29.88, "magnetic_order": "ferromagnetic", "kind_of_order_is_decided_in_this_method": false, "net_moment_μB_per_formula_unit": 0.4, "dimensions_of_bonding": 2, "is_polar": false, "nearest_neighbours_Å": {"Cu–Ga": 2.5, "Ba–Cu": 3.07}, "neighbours": {"Ba": "4 Cu (1 at 3.07 and 3 at 3.38 Å)", "Cu": "3 Ga at 2.50 Å, 3 Cu at 2.58 Å and 4 Ba (1 at 3.07 and 3 at 3.38 Å)", "Ga": "6 Cu at 2.50 Å"}, "shortest_distances_of_other_pairs_Å": {"Ba–Ga": 3.65}, "lowest_mixture_of_other_formulas": [{"formula": "Ba3Ga2", "space_group": "C2/c", "share_of_atoms": 0.5, "formation_energy_eV_per_atom": -0.416, "structure_is_by_analogy": true}, {"formula": "BaCu13", "space_group": "Fm-3c", "share_of_atoms": 0.35, "formation_energy_eV_per_atom": -0.004, "structure_is_from": "the Materials Project"}, {"formula": "BaCu", "space_group": "P6_3/mmc", "share_of_atoms": 0.15, "formation_energy_eV_per_atom": -0.016, "structure_is_from": "the Materials Project"}], "energy_above_that_mixture_meV_per_atom": 29}, "notes_on_the_results": {"notes": ["The strongest bonds, judged by their lengths, form layers, and the shortest contact between those is Ba–Ba at 4.05 Å.", "An estimate puts this formula's other structure higher. It rests on a stored DFT result in the DFT code's r²SCAN, shifted by a fit to the scale of the DFT code's r²SCAN+rVV10. Only the shift depends on a structure that a learned potential relaxed.", "The magnetic order is undecided, since no order with opposed spins was tried. DFT often gives a metal weak moments that the real one lacks, so this one's may not be real.", "The Ba–Ba contact of 4.05 Å isn't counted as a bond, but is at most 5% longer than the bonds in Ba metal, so the crystal's bonding may well be three-dimensional after all."]}, "run_times": {"relaxation_and_ground_state": ["The learned potential PET-MAD, first guess at the structure, which DFT may not use (5 atoms): 11 s on 4 vCPUs (AMD EPYC).", "r²SCAN+rVV10 single point, 4 runs (5 atoms): from 8 s (256 k-points, light settings) to 20 s (256 k-points, spin-polarised, light settings) on 4 vCPUs (AMD EPYC), summing to 58 s.", "r²SCAN+rVV10 single point (5 atoms, 722 k-points, spin-polarised): 12 s on 16 vCPUs (AMD EPYC).", "r²SCAN+rVV10 relaxation (5 atoms, 338 k-points, spin-polarised, 6 steps): 17 s on 16 vCPUs (AMD EPYC).", "r²SCAN+rVV10 single point with band energies (5 atoms, 722 k-points, bands at 156 k-points, spin-polarised): 17 s on 16 vCPUs (AMD EPYC).", "Together these used 17 vCPU-minutes."]}}